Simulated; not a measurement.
{"formula": "NaBH4", "space_group": "P4_2/nmc", "property": "relaxed structure and ground state", "method": {"name": "r²SCANh", "program": "dft", "in_general": "The crystal is relaxed with density functional theory in a plane-wave PAW code, using r²SCANh, a hybrid of r²SCAN with a tenth of exact exchange, with spin. DFT starts from a learned potential's guess (PET-MAD or PET-OMat) where that lies near the starting structure, and from the starting structure too where the guess goes far. A few collinear magnetic orders are tried wherever a moment survives, and the relaxation keeps the starting symmetry unless such an order lowers it. All this is at 0 K, for perfectly ordered crystals, without zero-point energy, spin–orbit coupling, a Hubbard U or long-range dispersion forces. Here r²SCAN relaxes each crystal first and searches its magnetic orders. r²SCANh then relaxes it again on a coarser k-mesh, and its energy is corrected to the usual mesh by the change that r²SCAN shows between the two. That leaves an error of about 2 meV per atom in an insulator, and up to 20 in a metal. Where both functionals give a crystal no moments and a gap of over 0.15 eV, and r²SCAN shows that the coarser mesh displaces its structure, that is corrected in the same way.", "caveats": ["At room temperature it is cubic, with its BH₄ ions oriented at random. This is the ordered tetragonal form that it takes when cold."]}, "values": {"volume_Å3_per_atom": 8.91, "density_g_per_cm3": 1.18, "formation_energy_eV_per_atom": -0.387, "band_gap_eV": 7.56, "least_direct_gap_eV": 7.62, "magnetic_order": "none"}, "structure": {"origin_choice": 2, "cell": {"a": 4.294, "c": 5.796}, "sites": [["Na", "2a", 0.75, 0.25, 0.75], ["B", "2b", 0.75, 0.25, 0.25], ["H", "8g", 0.25, 0.5178, 0.6295]], "relaxed_in": "r²SCANh", "starting_structure": "a calculated one from the Materials Project", "before_relaxation": {"space_group": "P4_2/nmc", "origin_choice": 2, "cell": {"a": 4.276, "c": 5.799}, "sites": [["Na", "2a", 0.75, 0.25, 0.75], ["B", "2b", 0.75, 0.25, 0.25], ["H", "8g", 0.25, 0.5168, 0.6293]]}}, "notes_on_the_results": {"notes": ["Relaxed NaBH₄: space group P4_2/nmc, 12 atoms in the primitive cell, 8.91 Å³ per atom, 1.18 g/cm³", "Neighbours: Na has 12 H (4 at 2.42 and 8 at 2.53 Å). B has 4 H at 1.22 Å. H has 1 B at 1.22 Å and 3 Na (1 at 2.42 and 2 at 2.53 Å).", "Formation energy: −0.387 eV per atom, from bcc Na (space group Im-3m), α-rhombohedral B (space group R-3m) and H₂ molecules.", "Magnetism: no moments.", "r²SCAN had relaxed the crystal to 8.92 Å³ per atom.", "Band gap (r²SCANh): 7.56 eV, indirect, from Γ to a point near k = (0, 0, 0.21). At their nearest, the two edges' k-points lie 0.22 Å⁻¹ apart. The least direct gap is 7.62 eV, at a point near k = (0, 0, 0.17). On this structure r²SCAN's gap is 6.85 eV, and its least direct gap is 6.90 eV. Here k is in the reciprocal axes of the conventional cell."]}, "run_times": {"this_calculation": ["r²SCAN single point, 3 runs (12 atoms): from 3 s (32 k-points) to 4 s (360 k-points) on 4 vCPUs, summing to 11 s.", "r²SCAN relaxation (12 atoms, 96 k-points, 8 steps): 6 s on 4 vCPUs (Intel Xeon).", "r²SCAN relaxation (12 atoms, 360 k-points, 2 steps): 3 s on 16 vCPUs (AMD EPYC).", "r²SCANh relaxation (12 atoms, 32 k-points, 4 steps): 8 s on 16 vCPUs (AMD EPYC).", "r²SCAN single point with band energies, 2 runs (12 atoms, 96 k-points): 4 s (bands at 17 k-points) and 5 s (bands at 78 k-points) on 4 vCPUs (AMD EPYC).", "r²SCANh single point with band energies (12 atoms, 54 k-points, bands at 4 k-points): 7 s on 16 vCPUs (AMD EPYC).", "Together these used 6.5 vCPU-minutes."]}}